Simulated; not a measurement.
{"formula": "Ti10Ga6C", "space_group": "P-31m", "property": "magnetic moments under pressure", "method": {"name": "r²SCAN, from cells of slightly less and more volume with the shape and atoms relaxed, at 0 K", "program": "dft", "known_error": "In our tests of r²SCAN on three strongly magnetic metals, the net moment's fall with pressure was within 12% of the measured one in two of them, but three times too small in YFe₂, and in 29 crystals whose d ln m/d ln V was 1 or more, another meta-GGA found no magnetic order in half, and typically differed by a factor of two in the rest."}, "notes": ["The remaining notes are on the crystal's structure and ground state.", "r²SCAN can give a metal moments that are too large, or that the real one lacks, and can choose the wrong order."], "values": {"log_moment_slope_with_log_volume": 1.89, "hydrostatic_bulk_modulus_GPa": 130}, "structure": {"cell": {"a": 7.579, "c": 5.313}, "sites": [["Ti", "2c", "1/3", "2/3", 0], ["Ti", "2d", "1/3", "2/3", 0.5], ["Ti", "6k", 0.2311, 0, 0.2378], ["Ga", "6k", 0.399, 0, 0.7448], ["C", "1a", 0, 0, 0]], "relaxed_in": "r²SCAN", "starting_structure": "a guess, made by putting other elements into another crystal's structure, and relaxing or resizing it with learned potentials"}, "ground_state": {"method": "r²SCAN", "program": "dft", "energy_above_hull_meV_per_atom": 0, "magnetic_order": "antiferromagnetic"}, "notes_on_the_results": {"notes": ["With 2% less and more volume (steps of 0.02 in ln V), and the shape and atoms relaxed, in the same magnetic order, the pressure changes by +2.71 and −2.49 GPa, which is a bulk modulus of 130 GPa. Each 1% of volume changes a by 0.29% and c by 0.41%.", "The integral of the spin density's size, which is 0.19 μB per atom, changes by −3.75% when squeezed and by +3.82% when stretched, so d ln m/d ln V is 1.89."]}, "run_times": {"this_property": ["r²SCAN relaxation in a fixed cell, 5 runs (17 atoms, 490 k-points, spin-polarised): from 1.8 min (2 steps) to 3.2 min (3 steps) on 16 vCPUs (AMD EPYC), summing to 11 min."]}}